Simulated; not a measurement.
{"formula": "HgSb2", "space_group": "P-3m1", "property": "band gap", "method": {"name": "HSE06, without phonons or spin–orbit coupling, but for the values that name the coupling", "program": "dft", "known_error": "In our tests HSE06 closed several narrow gaps, of up to 0.3 eV, and an optical one of 0.75 eV. A zero can also be false where the real crystal has a lower symmetry."}, "structure": {"cell": {"a": 4.219, "c": 5.557}, "sites": [["Hg", "1a", 0, 0, 0], ["Sb", "2d", "1/3", "2/3", 0.3512]], "relaxed_in": "r²SCAN+rVV10", "starting_structure": "a calculated one, made by putting other elements into a structure from the Materials Project or the Crystallography Open Database and relaxing it with the learned potential PET-OMat"}, "values": {"band_gap_eV": 0.0, "band_gap_with_spin_orbit_eV": 0.0}, "ground_state": {"method": "r²SCAN+rVV10", "program": "dft", "energy_above_hull_meV_per_atom": 41, "band_gap_eV": 0.0, "band_gap_with_spin_orbit_eV": 0.0, "magnetic_order": "none"}, "notes_on_the_results": {"notes": ["When HSE06 is made self-consistent with spin–orbit coupling, there is still no gap."]}, "run_times": {"this_property": ["HSE06 single point with band energies (3 atoms, 240 k-points, bands at 5 k-points): 29 s on 16 vCPUs (AMD EPYC).", "r²SCAN+SOC single point with band energies (3 atoms, 384 k-points, with a search for the band edges over many further k-points): 7 s on 16 vCPUs (AMD EPYC).", "HSE06+SOC single point with band energies (3 atoms, 240 k-points, bands at 3 k-points): 3.2 min on 16 vCPUs (AMD EPYC).", "r²SCAN single point, 2 runs (3 atoms): 4 s (144 k-points) and 15 s (2,916 k-points) on 4 vCPUs (AMD EPYC).", "r²SCAN single point with band energies (3 atoms, 700 k-points, bands at 304 k-points): 24 s on 4 vCPUs (AMD EPYC).", "Together these used 64 vCPU-minutes."]}}